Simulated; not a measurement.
{"material": "La7Os4C9", "space_group": "C2/m (12)", "method": "Plane-wave PAW DFT in our DFT code, on a perfect, fully ordered crystal, which may really be disordered, or stable only at another pressure or temperature. The main method, r²SCAN, relaxed it at 0 K within its space group, and searched its primitive cell for a lower electronic or magnetic state. Its Fermi surface is in r²SCAN, PBEsol, LAK (the meta-GGA of Lebeda, Aschebrock and Kümmel), HSE06 and r²SCAN with spin–orbit coupling, all from that structure and any moments, with no further search. Spin–orbit coupling is left out unless it's named. The interpolated bands were cut into sheets at a row of energies, for a thermal mean at 295 K, and Chambers's formula was summed over the electrons' semiclassical orbits on them, without magnetic breakdown. Except in any section on phonons, the scattering isn't calculated. Every state is assumed to have either the same mean free path λ or the same relaxation time, whose size then cancels from the weak-field Hall coefficient. In r²SCAN with spin–orbit coupling the sheets are the program's coarser ones, since the run with the usual ones failed. The Hall tensors for assumed scattering in r²SCAN with spin–orbit coupling, at 295 K, and any bands' parts of them, come instead from further runs, in which our own code summed the weak-field limit of Chambers's formula over the sheets' triangles, with no orbits. Those sheets were cut at the usual accuracy.", "definitions": "The Hall tensor R is that of E = (R B) × J, and is negative for electrons. Its mean is a third of its trace. The Hall density is 1/|eR|, from that mean, and counts the carriers only for a single round pocket. ρλ is the resistivity times an equal path, and its mean is that of the mean conductivity. The Hall mobility is the size of the mean R over the mean resistivity, so in an anisotropic metal it mixes directions. It's left out where the anisotropy is extreme, or puts it above the mobility for every choice of axes. The ballistic conductance is per area of the named plane. x lies along a, y in the plane of a and b, and z at right angles to both.", "tests": "Our tests, as shares of a Hall tensor's largest component (or of 0.5e-10 m³/C, if that is more), for assumed scattering: in the main method, finer meshes and sheets moved about 4,000 metals' tensors at 0 K by a median 0.3%, about one in 100 by over 10%, and the worst by 56%. Our own sum over the triangles stands in for the orbits where the usual sheets failed, where ρλ differs over tenfold between directions, or where the tensors at 0 and 295 K lie very far apart. In PBEsol, VASP with BoltzTraP2 repeated 131 cells of up to 8 atoms within a median 2.5% for equal paths and 5% for equal times, though a tenth were over about 20% off, and the worst 73%. The finer settings moved the mean transverse magnetoresistance at 100 T nm by a median 0.3% of itself and up to 20%, where it's over 0.001%. HSE06's k-mesh is twice as coarse as the others', and neither it nor the phonons' meshes were tested.", "lab_check": "Our Hall coefficients missed their lab check, which was fixed beforehand for equal paths. In 15 nonmagnetic compounds at room temperature, two of them silicides and none an aluminide, the main method's differed from the measured ones by a median 59%, with one sign wrong, and 5 of 14 elements' signs were wrong too. For equal times the compounds' differed by 57%, with no sign wrong. With the phonons' own scattering they differed by 39%, with no sign wrong, in the 14 that gave a value. Most of the measurements are of films or were read off figures, and three doubtful ones were left out. Other studies of three of our worst misses, which we looked for only afterwards, differ from those used by up to tenfold and lie nearer to ours, so these figures may overstate our errors up to twofold.", "with_the_phonons'_scattering": "Its phonons weren't calculated, so its stability is unchecked too.", "Hall_coefficient_at_295_K_for_assumed_scattering_1e-10_m3_C": {"r²SCAN": {"equal_mean_free_paths": {"xx": 19.6, "xz": -6.58, "yy": 10.6, "zx": -8.06, "zz": -1.78, "mean": 9.47}, "equal_relaxation_times": {"xx": 30.2, "xz": -3.36, "yy": 8.08, "zx": -8.98, "zz": -7.38, "mean": 10.3}}, "PBEsol": {"equal_mean_free_paths": {"xx": 16.6, "xz": -4.99, "yy": 14.6, "zx": -5.41, "zz": 4.18, "mean": 11.8}, "equal_relaxation_times": {"xx": 18.5, "xz": -4.64, "yy": 15.9, "zx": -6.32, "zz": 0.521, "mean": 11.6}}, "LAK": {"equal_mean_free_paths": {"xx": 19.4, "xz": -4.47, "yy": 10.2, "zx": -6.34, "zz": -1.91, "mean": 9.24}, "equal_relaxation_times": {"xx": 31.9, "xz": -1.28, "yy": 5.81, "zx": -7.37, "zz": -7.6, "mean": 10.0}}, "HSE06": {"equal_mean_free_paths": {"xx": 27.3, "xz": -4.62, "yy": 6.56, "zx": -10.5, "zz": -7.1, "mean": 8.93}, "equal_relaxation_times": {"xx": 39.2, "xz": 1.94, "yy": 3.04, "zx": -11.4, "zz": -12.3, "mean": 9.96}}, "r²SCAN with spin–orbit coupling": {"equal_mean_free_paths": {"xx": 19.1, "xz": -7.0, "yy": 4.45, "zx": -8.02, "zz": -5.21, "mean": 6.12}, "equal_relaxation_times": {"xx": 36.2, "xz": -2.8, "yy": 1.58, "zx": -8.58, "zz": -11.4, "mean": 8.77}}}, "its_mean_for_equal_paths": {"sign": "All 5 methods with a value have it positive, though they share that assumption.", "range_across_methods_1e-10_m3_C": 5.68, "as_percent_of_their_mean_size": 62.0}, "from_that_mean": {"r²SCAN": {"sign": "as of holes", "Hall_density_1e22_per_cm3": 0.659, "Hall_density_per_atom": 0.121, "Hall_mobility_for_each_nm_of_path_cm2_V_s": 1.53}, "PBEsol": {"sign": "as of holes", "Hall_density_1e22_per_cm3": 0.529, "Hall_density_per_atom": 0.0969, "Hall_mobility_for_each_nm_of_path_cm2_V_s": 2.33}, "LAK": {"sign": "as of holes", "Hall_density_1e22_per_cm3": 0.676, "Hall_density_per_atom": 0.124, "Hall_mobility_for_each_nm_of_path_cm2_V_s": 1.43}, "HSE06": {"sign": "as of holes", "Hall_density_1e22_per_cm3": 0.699, "Hall_density_per_atom": 0.128, "Hall_mobility_for_each_nm_of_path_cm2_V_s": 1.27}, "r²SCAN with spin–orbit coupling": {"sign": "as of holes", "Hall_density_1e22_per_cm3": 1.02, "Hall_density_per_atom": 0.187, "Hall_mobility_for_each_nm_of_path_cm2_V_s": 0.935}}, "by_band_in_r²SCAN_for_equal_paths": {"about": "The bands near the Fermi level, upwards in energy, but for those with next to no part. Two that a screw axis sticks together on a face of the zone count as one.", "bands": [{"percent_of_the_conductivity": 4.8, "part_of_the_mean_Hall_coefficient_1e-10_m3_C": 6.39}, {"percent_of_the_conductivity": 95.1, "part_of_the_mean_Hall_coefficient_1e-10_m3_C": 3.3}, {"percent_of_the_conductivity": 0.1, "part_of_the_mean_Hall_coefficient_1e-10_m3_C": -0.215}]}, "magnetoresistance": {"about": "The rise of the resistivity in a field, in % and to no finer than 0.001, for equal paths. It depends only on the field times the path. A mean is over fields and currents along x, y and z. These values have no lab check.", "transverse_mean": {"r²SCAN": {"100 T nm": 2.0, "1000 T nm": 48.0}, "PBEsol": {"100 T nm": 2.5, "1000 T nm": 64.0}, "LAK": {"100 T nm": 1.9, "1000 T nm": 46.0}, "HSE06": {"100 T nm": 0.93, "1000 T nm": 26.0}, "r²SCAN with spin–orbit coupling": {"100 T nm": 1.7, "1000 T nm": 45.0}}, "longitudinal_mean": {"r²SCAN": {"100 T nm": 1.0, "1000 T nm": 31.0}, "PBEsol": {"100 T nm": 1.2, "1000 T nm": 34.0}, "LAK": {"100 T nm": 1.0, "1000 T nm": 30.0}, "HSE06": {"100 T nm": 0.59, "1000 T nm": 26.0}, "r²SCAN with spin–orbit coupling": {"100 T nm": 0.93, "1000 T nm": 31.0}}, "in_r²SCAN_at_100_T_nm": {"field along x": {"current along x": 0.7, "current along y": 2.3, "current along z": 2.8}, "field along y": {"current along x": 1.7, "current along y": 1.1, "current along z": 2.8}, "field along z": {"current along x": 0.94, "current along y": 1.8, "current along z": 1.3}}}, "Fermi_surface": {"r²SCAN": {"rho_lambda_1e-16_ohm_m2": {"xx": 51.0, "xz": 11.7, "yy": 72.6, "zx": 11.7, "zz": 72.5, "mean": 61.9}, "mean_speed_1e5_m_s": 1.98, "ballistic_conductance_1e15_S_m2": {"(001)": 0.11, "(100)": 0.125, "(010)": 0.109, "(110)": 0.115, "(101)": 0.11, "(011)": 0.109, "(111)": 0.111}}, "PBEsol": {"rho_lambda_1e-16_ohm_m2": {"xx": 47.4, "xz": 4.24, "yy": 51.8, "zx": 4.24, "zz": 53.4, "mean": 50.5}, "mean_speed_1e5_m_s": 1.88, "ballistic_conductance_1e15_S_m2": {"(001)": 0.142, "(100)": 0.147, "(010)": 0.143, "(110)": 0.148, "(101)": 0.141, "(011)": 0.145, "(111)": 0.145}}, "LAK": {"rho_lambda_1e-16_ohm_m2": {"xx": 51.3, "xz": 12.9, "yy": 77.2, "zx": 12.9, "zz": 79.6, "mean": 64.7}, "mean_speed_1e5_m_s": 2.03, "ballistic_conductance_1e15_S_m2": {"(001)": 0.102, "(100)": 0.122, "(010)": 0.103, "(110)": 0.11, "(101)": 0.105, "(011)": 0.103, "(111)": 0.105}}, "HSE06": {"rho_lambda_1e-16_ohm_m2": {"xx": 55.9, "xz": 18.2, "yy": 94.7, "zx": 18.2, "zz": 84.1, "mean": 70.4}, "mean_speed_1e5_m_s": 2.82, "ballistic_conductance_1e15_S_m2": {"(001)": 0.0965, "(100)": 0.11, "(010)": 0.0895, "(110)": 0.0957, "(101)": 0.0954, "(011)": 0.0906, "(111)": 0.0924}}, "r²SCAN with spin–orbit coupling": {"rho_lambda_1e-16_ohm_m2": {"xx": 53.1, "xz": 11.5, "yy": 72.3, "zx": 11.5, "zz": 81.9, "mean": 65.4}, "mean_speed_1e5_m_s": 1.8, "ballistic_conductance_1e15_S_m2": {"(001)": 0.1, "(100)": 0.119, "(010)": 0.107, "(110)": 0.112, "(101)": 0.102, "(011)": 0.106, "(111)": 0.107}}}, "at_0_K": {"Hall_coefficient_1e-10_m3_C": {"r²SCAN": {"equal_mean_free_paths": {"xx": -10.3, "xz": -13.5, "yy": -0.411, "zx": -11.5, "zz": -17.2, "mean": -9.31}, "equal_relaxation_times": {"xx": 26.5, "xz": -4.47, "yy": 3.56, "zx": -11.7, "zz": -16.0, "mean": 4.7}}, "PBEsol": {"equal_mean_free_paths": {"xx": 15.6, "xz": -2.92, "yy": 18.4, "zx": -3.17, "zz": 3.95, "mean": 12.7}, "equal_relaxation_times": {"xx": 14.6, "xz": -3.6, "yy": 14.4, "zx": -5.01, "zz": -3.29, "mean": 8.57}}, "LAK": {"equal_mean_free_paths": {"xx": -16.2, "xz": -17.3, "yy": 1.31, "zx": -10.8, "zz": -13.9, "mean": -9.6}, "equal_relaxation_times": {"xx": 31.7, "xz": -2.93, "yy": 2.43, "zx": -10.3, "zz": -14.8, "mean": 6.44}}, "HSE06": {"equal_mean_free_paths": {"xx": 21.8, "xz": -5.43, "yy": 4.13, "zx": -10.8, "zz": -11.0, "mean": 5.0}, "equal_relaxation_times": {"xx": 37.5, "xz": 2.03, "yy": 1.8, "zx": -11.8, "zz": -15.1, "mean": 8.08}}, "r²SCAN with spin–orbit coupling": {"equal_mean_free_paths": {"xx": -6.09, "xz": -11.9, "yy": -1.62, "zx": -10.9, "zz": -17.8, "mean": -8.51}, "equal_relaxation_times": {"xx": 31.4, "xz": -3.45, "yy": 1.03, "zx": -10.4, "zz": -16.8, "mean": 5.22}}}, "largest_change_of_a_component_with_finer_meshes_and_sheets_in_r²SCAN": {"equal_mean_free_paths": {"1e-10_m3_C": 0.44, "percent_of_the_largest_component": 2.6}, "equal_relaxation_times": {"1e-10_m3_C": 0.069, "percent_of_the_largest_component": 0.3}}}, "copper_calculated_likewise": {"Hall_coefficient_at_295_K_1e-10_m3_C": {"with_the_phonons'_scattering": {"r²SCAN": -0.399, "PBEsol": -0.389, "RPBE": -0.477}, "equal_mean_free_paths": {"r²SCAN": -0.357, "PBEsol": -0.358, "LAK": -0.35, "HSE06": -0.375}, "equal_relaxation_times": {"r²SCAN": -0.452, "PBEsol": -0.453, "LAK": -0.444, "HSE06": -0.472}}, "transverse_magnetoresistance_at_100_T_nm_percent": {"r²SCAN": 0.027, "PBEsol": 0.027, "LAK": 0.027, "HSE06": 0.028}}, "structure_in_r²SCAN": {"conventional_cell": {"lengths_A": [12.0195, 5.4414, 11.9774], "angles_deg": [90.0, 110.83, 90.0]}, "primitive_vectors_A": [[6.0098, -2.7207, 0.0], [6.0098, 2.7207, 0.0], [-4.2585, 0.0, 11.1948]], "fractional_sites": [["La", 0.0, 0.0, 0.0], ["La", 0.1395, 0.1395, 0.6174], ["La", 0.8605, 0.8605, 0.3826], ["La", 0.1449, 0.1449, 0.3208], ["La", 0.8551, 0.8551, 0.6792], ["La", 0.3723, 0.3723, 0.1561], ["La", 0.6277, 0.6277, 0.8439], ["Os", 0.3589, 0.3589, 0.8587], ["Os", 0.6411, 0.6411, 0.1413], ["Os", 0.4348, 0.4348, 0.5721], ["Os", 0.5652, 0.5652, 0.4279], ["C", 0.5, 0.5, 0.0], ["C", 0.081, 0.081, 0.8209], ["C", 0.919, 0.919, 0.1791], ["C", 0.1983, 0.1983, 0.8554], ["C", 0.8017, 0.8017, 0.1446], ["C", 0.3865, 0.3865, 0.7101], ["C", 0.6135, 0.6135, 0.2899], ["C", 0.393, 0.393, 0.3888], ["C", 0.607, 0.607, 0.6112]]}, "run_times": ["relaxation of the crystal in our DFT code, with no result as it ran out of memory: 877 s on 32 vCPUs (AMD EPYC).", "relaxation of the crystal in our DFT code, with no result as it ran out of memory: 740 s on 60 vCPUs (Intel Xeon).", "r²SCAN relaxation of the crystal, with a search for lower electronic states, in our DFT code (20 atoms): 973 s on 32 vCPUs (Intel Xeon).", "r²SCAN Fermi sheets at 295 K, with their orbits in a magnetic field, in our DFT code (20 atoms): 2,993 s on 16 vCPUs (Intel Xeon).", "r²SCAN Fermi sheets at 0 K, with their orbits in a magnetic field, in our DFT code, 2 runs (20 atoms): 217 to 243 s each on 16 vCPUs (AMD EPYC, Intel Xeon).", "PBEsol Fermi sheets at 295 K, with their orbits in a magnetic field, in our DFT code (20 atoms): 1,053 s on 16 vCPUs (Intel Xeon).", "PBEsol Fermi sheets at 0 K, with their orbits in a magnetic field, in our DFT code (20 atoms): 97 s on 16 vCPUs (AMD EPYC).", "LAK Fermi sheets at 295 K, with their orbits in a magnetic field, in our DFT code (20 atoms): 1,125 s on 16 vCPUs (Intel Xeon).", "LAK Fermi sheets at 0 K, with their orbits in a magnetic field, in our DFT code (20 atoms): 187 s on 16 vCPUs (Intel Xeon).", "HSE06 Fermi sheets at 295 K, with their orbits in a magnetic field, in our DFT code (20 atoms): 2,146 s on 16 vCPUs (Intel Xeon).", "HSE06 Fermi sheets at 0 K, with their orbits in a magnetic field, in our DFT code (20 atoms): 373 s on 16 vCPUs (AMD EPYC).", "r²SCAN with spin–orbit coupling Fermi sheets at 295 K, with their orbits in a magnetic field, in our DFT code, in which at least one calculation stopped for want of memory: 1,024 s on 16 vCPUs (Intel Xeon).", "r²SCAN with spin–orbit coupling Fermi sheets at 295 K, with their orbits in a magnetic field, in our DFT code (20 atoms): 521 s on 16 vCPUs (Intel Xeon 6975P-C).", "r²SCAN with spin–orbit coupling Fermi sheets at 0 K, with their orbits in a magnetic field, in our DFT code, in which at least one calculation stopped for want of memory: 1,245 s on 16 vCPUs (Intel Xeon).", "r²SCAN with spin–orbit coupling Fermi sheets at 0 K, with their orbits in a magnetic field, in our DFT code (20 atoms): 499 s on 32 vCPUs (AMD EPYC 9755).", "r²SCAN with spin–orbit coupling Fermi sheets at 295 K, for the sum over their triangles, in our DFT code, in which at least one calculation stopped for want of memory: 238 s on 16 vCPUs (AMD EPYC).", "r²SCAN with spin–orbit coupling Fermi sheets at 295 K, for the sum over their triangles, in our DFT code (20 atoms): 1,130 s on 32 vCPUs (AMD EPYC)."]}